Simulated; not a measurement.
{"formula": "Rb2GeI2Cl2", "space_group": "I4/mmm", "property": "band gap", "method": {"name": "HSE06, without phonons or spin–orbit coupling, but for the values that name the coupling", "program": "dft", "known_error": "In our tests on 31 oxides and halides of Zn, Cd, Ga, In, Ge, Sn or Sb, HSE06's gap was nearly always narrower than the measured one, by 0.55 eV on average."}, "notes": ["The change that spin–orbit coupling makes to the gap is from HSE06 made self-consistent with it.", "If this is a halide perovskite, its gap with the coupling is far too narrow: in our tests by 0.5 eV with germanium, and in static cubic cells by 1.1 to 2.1 with tin and 1.5 with lead.", "Coordinates of k are in the reciprocal axes of the conventional cell."], "structure": {"cell": {"a": 5.241, "c": 17.941}, "sites": [["Rb", "4e", 0, 0, 0.372], ["Ge", "2a", 0, 0, 0], ["I", "4e", 0, 0, 0.1671], ["Cl", "4c", 0, 0.5, 0]], "relaxed_in": "r²SCAN+rVV10", "starting_structure": "a calculated one from the Open Quantum Materials Database"}, "values": {"band_gap_eV": 2.08, "gap_type": "direct", "valence_top_at": "zone-boundary point k = (0.5, 0.5, 0)", "conduction_bottom_at": "zone-boundary point k = (0.5, 0.5, 0)", "least_direct_gap_eV": 2.08, "band_gap_with_spin_orbit_eV": 2.01, "least_direct_gap_with_spin_orbit_eV": 2.01}, "ground_state": {"method": "r²SCAN+rVV10", "program": "dft", "energy_above_hull_meV_per_atom": 0, "band_gap_eV": 1.64, "band_gap_with_spin_orbit_eV": 1.58, "magnetic_order": "none"}, "run_times": {"this_property": ["HSE06 single point with band energies, 2 runs (7 atoms): 6 s (25 k-points, bands at 1 k-point) and 13 s (75 k-points, bands at 2 k-points) on 16 vCPUs.", "HSE06+SOC single point with band energies (7 atoms, 25 k-points, bands at 1 k-point): 36 s on 16 vCPUs (Intel Xeon).", "Together these used 15 vCPU-minutes."]}}